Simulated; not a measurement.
{"formula": "GdN", "space_group": "Fm-3m", "property": "relaxed structure and ground state", "method": {"name": "r²SCAN+D3", "program": "dft", "in_general": "The crystal is relaxed with density functional theory in a plane-wave PAW code, using r²SCAN+D3, with spin. That is r²SCAN, a meta-GGA functional, with the D3(BJ) correction for dispersion forces. DFT starts from a learned potential's guess (PET-MAD or PET-OMat) where that lies near the starting structure, and from the starting structure too where the guess goes far. A few collinear magnetic orders are tried wherever a moment survives, and the relaxation keeps the starting symmetry unless such an order lowers it. All this is at 0 K, for perfectly ordered crystals, without zero-point energy, spin–orbit coupling or a Hubbard U. D3 adds an attraction between pairs of atoms, whose strength goes by their elements and their numbers of neighbours. It is used with Becke–Johnson damping and without its three-body term. D4 has one, but its pair terms differ too, since they depend on charges and have other fitted numbers. In the binding between layers, chains or molecules, that difference outweighed the triples in about half of 38 crystals that we compared. For some elements the pairs' strength can change abruptly with the number of neighbours, which put steps of up to 75 meV per atom in the energies of their measured crystals as we scaled the cells. Such steps turned up with Cr, Mn, Fe, Co, Ni, Ge, Mo, Tc, Ru, Pd, In, Sn, W, Re, Tl and Pb, though seldom with some of them."}, "values": {"volume_Å3_per_atom": 15.19, "density_g_per_cm3": 9.36, "formation_energy_eV_per_atom": -1.858, "band_gap_eV": 0.0, "magnetic_order": "ferromagnetic", "net_spin_moment_μB_per_formula_unit": 7.0, "largest_atomic_spin_moment_μB": 6.92}, "structure": {"cell": {"a": 4.953}, "sites": [["Gd", "4a", 0, 0, 0], ["N", "4b", 0.5, 0.5, 0.5]], "relaxed_in": "r²SCAN+D3", "starting_structure": "a measured one from the Crystallography Open Database", "before_relaxation": {"space_group": "Fm-3m", "cell": {"a": 4.999}, "sites": [["Gd", "4a", 0, 0, 0], ["N", "4b", 0.5, 0.5, 0.5]]}}, "measured": ["Measured at an unlisted temperature: a = 4.999 Å (Wyckoff, Crystal Structures, volume 1, 1963; COD 9008638). The relaxed volume is 2.7% smaller."], "notes_on_the_results": {"notes": ["Relaxed GdN: space group Fm-3m, 2 atoms in the primitive cell, 15.19 Å³ per atom, 9.36 g/cm³", "Neighbours: Gd has 6 N at 2.48 Å and 12 Gd at 3.50 Å [GdN₆ octahedron]. N has 6 Gd at 2.48 Å.", "Formation energy: −1.858 eV per atom, from ferromagnetic hcp Gd (space group P6_3/mmc) and N₂ molecules.", "Magnetism: ferromagnetic, with a net moment of 7.00 μB per formula unit (μ₀M = 2.685 T). The pairs that N bridges at over 140° are Gd–N–Gd at 4.95 Å (180°). The moments within atomic spheres, whose radii are about 0.4 of each atom's shortest bond and so grow with it, are Gd 6.92, N −0.14 μB.", "This is the lowest state found from six collinear starts. On the structure relaxed from parallel spins, rougher runs with fewer k-points give the states these energies in meV per Gd, by the share of Gd–Gd pairs that are opposed: parallel, 0; 1/3 at 3.50 Å and 1/3 at 4.95 Å, +8.0; half at 3.50 Å and 2/3 at 4.95 Å, +11.5; half at 3.50 Å and all at 4.95 Å, +11.8. With each relaxed and with the full k-points, the best other state of short period lies 11.2 meV per Gd higher. An order that turns over less often, as with two layers up and two down, or unevenly, as with one spin in four, lies closer to parallel spins, at +7.2 meV per Gd with the full k-points, but isn't counted as the best other state. The gap depends on that small lead: on the k-points of the final runs in r²SCAN+D3, the opposed order at +11.2 meV per Gd has a gap of about 0.4 eV, where this one has none. The list leaves out further states, from +12.1 up.", "Band gap (r²SCAN+D3): none, as the valence and conduction bands overlap, by at least 0.49 eV. The density of states at the Fermi level, averaged over about 0.1 eV, is 0.03 per eV per atom. Its spin polarisation is 100%, in favour of the majority spin. It is a half-metal: the minority spin has a gap of 1.31 eV, with the Fermi level 0.92 eV above the gap's lower edge."]}, "run_times": {"this_calculation": ["r²SCAN+D3 single point, 7 runs (spin-polarised): from 2 s (2 atoms, 7×7×7 k-mesh) to 32 s (8 atoms, 432 k-points, light settings) on 4 vCPUs (AMD EPYC), summing to 2.0 min.", "r²SCAN+D3 single point (8 atoms, 2,048 k-points, spin-polarised): 40 s on 16 vCPUs (Intel Xeon).", "r²SCAN+D3 relaxation, 3 runs (2 atoms, spin-polarised, 4 steps): from 14 s (14×14×14 k-mesh) to 24 s (8,192 k-points) on 4 vCPUs (AMD EPYC), summing to 60 s.", "r²SCAN+D3 relaxation, 2 runs (spin-polarised, 5 steps): 51 s (4 atoms, 4,096 k-points) and 2.7 min (8 atoms, 2,048 k-points) on 16 vCPUs.", "r²SCAN+D3 single point with band energies, 5 runs (2 atoms, 8,192 k-points, spin-polarised): from 12 s (bands at 11 k-points) to 18 s (bands at 693 k-points) on 4 vCPUs (AMD EPYC), summing to 76 s.", "s-dftd3, D3 dispersion energies at several volumes (2 atoms): 2 s on 4 vCPUs (Intel Xeon).", "Together these used 85 vCPU-minutes."]}}